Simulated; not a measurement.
{"formula": "Au14ZnGa", "space_group": "Cmmm", "property": "plasma frequency and Fermi velocity", "method": {"name": "r²SCAN", "program": "The DFT code and BoltzTraP2 26.3.1", "known_error": "In our tests on 28 metals, its plasma frequencies missed the measured ones by 13% in the median and were mostly too high, most of all in the magnets Fe and FeSn, at 1.7 and 2.6 times the measured."}, "notes": ["BoltzTraP2 interpolated the bands from 6268 irreducible k-points. The sums over the Fermi surface are at 300 K, without spin–orbit coupling. The plasma frequency is Drude's, unscreened. All electrons are taken to have one mean free path λ, which isn't calculated. Correlations that make electrons heavier are left out."], "values": {"plasma_frequency_eV": 7.0, "rms_fermi_velocity_1e5_m_per_s": 10.4, "resistivity_times_mean_free_path_1e-16_ohm_m2": 10.8, "lowest_plasma_frequency_eV": 6.9, "highest_plasma_frequency_eV": 7.16, "resistivity_times_mean_free_path_along_best_axis_1e-16_ohm_m2": 10.4, "resistivity_times_mean_free_path_along_worst_axis_1e-16_ohm_m2": 11.1}, "structure": {"cell": {"a": 8.099, "b": 8.311, "c": 8.181}, "sites": [["Au", "2a", 0, 0, 0], ["Au", "2b", 0.5, 0, 0], ["Au", "4e", 0.25, 0.25, 0], ["Au", "4f", 0.25, 0.25, 0.5], ["Au", "8n", 0, 0.2527, 0.255], ["Au", "8o", 0.249, 0, 0.2595], ["Zn", "2c", 0.5, 0, 0.5], ["Ga", "2d", 0, 0, 0.5]], "relaxed_in": "r²SCAN", "starting_structure": "a calculated one from the Alexandria database"}, "ground_state": {"method": "r²SCAN", "program": "dft", "energy_above_hull_meV_per_atom": 26, "magnetic_order": "none"}, "notes_on_the_results": {"notes": ["The plasma frequency is 7.16 eV along b, 6.94 along c and 6.90 along a, with a root mean square of 7.00. On their own k-mesh, these sums have 0.30 states per eV and atom at the Fermi level.", "The resistivity times λ is 10.4 × 10⁻¹⁶ Ω m² along b, 11.0 along c and 11.1 along a, with a harmonic mean of 10.8.", "The remaining notes are on the crystal's structure and ground state.", "The crystal's relaxation began in space group Amm2 with 16 atoms in the primitive cell, and ended within 0.03 Å of the higher symmetry of space group Cmmm."]}, "run_times": {"this_property": ["r²SCAN single point with band energies, 25 runs (16 atoms, 150 k-points): from 54 s (bands at 55 k-points) to 4.2 min (bands at 570 k-points) on 16 vCPUs, summing to 62 min.", "BoltzTraP2, band interpolation and Boltzmann transport, 5 runs (16 atoms, 8 bands): from 11 s (55 irreducible k-points) to 35 s (2,304 irreducible k-points) on 4 vCPUs (AMD EPYC), summing to 82 s.", "BoltzTraP2, band interpolation and Boltzmann transport (16 atoms, 8 bands, 6,268 irreducible k-points): 2.1 min on 32 vCPUs (AMD EPYC).", "Together these used 18 vCPU-hours."]}}